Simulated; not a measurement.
{"formula": "TiPd3Zn", "space_group": "C2/c", "property": "optical response and colour of a metal", "method": {"name": "r²SCAN", "program": "dft", "known_error": "In our tests on 21 metals, its reflectance near 633 nm missed the measured one by 4 percentage points in the median, but by 19 to 28 in copper, TiN and AuAl₂, and in an earlier test by 38 in VN."}, "notes": ["The spectrum is that of independent particles, without local fields or spin–orbit coupling. The free electrons' damping isn't calculated, but taken as 0.1 eV. The transitions between bands are smeared by 0.1 eV, and their lifetimes, which would smooth peaks and dips, are left out.", "A reflectance is a flat surface's at normal incidence, and the colour is that of its mirror reflection in daylight. They and ε are means over polarisations. The film is free-standing and has that mean ε, and the sunlight is AM1.5G. The sphere is far smaller than the wavelength, and a value for a range is a mean over photon energy. The dip is the lowest clear local minimum from 390 to 750 nm, and its place is only rough.", "The lowest plasmon is taken as the first energy at which ε₁ rises through zero with an ε₂ under 2, or under 5 if that zero is sharp. The strongest peak of energy loss can lie far higher. Over 8 eV ε₁ often grazes zero, so the plasmon can be many eV wide, and another zero could have counted. Its energy hasn't been tested against measurement."], "values": {"unscreened_plasma_energy_of_free_electrons_eV": 3.26, "least_unscreened_plasma_energy_over_polarisations_eV": 2.51, "polarisation_of_plasmon_and_onset": "in the direction in which the crystal conducts best", "lowest_plasmon_eV": 10.39, "interband_onset_eV": null, "reflectance_percent": {"450 nm": 53, "550 nm": 51, "633 nm": 55, "650 nm": 56}, "permittivity_at_633_nm": {"ε1": -0.89, "ε2": 21}, "dip_in_reflectance": {"wavelength_nm": 530, "reflectance_percent": 51}, "interband_ε2": {"0.5 eV": 70, "0.75 eV": 55, "1 eV": 37, "1.25 eV": 32, "1.5 eV": 31, "2 eV": 20, "3 eV": 20, "5 eV": 6.7}, "plasmonic_quality_−ε1/ε2_at_633_nm": 0.04, "colour_CIELAB": {"L*": 77, "a*": 3, "b*": -1, "C*": 3}, "sunlight_absorbed_by_an_opaque_piece_percent": 41, "daylight_through_a_10_nm_film_percent": 22, "width_of_hyperbolic_range_eV": 0.0, "absorption_of_a_small_sphere_in_water_um2_per_um3": {"400 to 700 nm": 12, "700 to 1350 nm": 4.4}, "mean_interband_ε2_from_800_to_2500_nm": 42}, "structure": {"cell": {"a": 4.577, "b": 14.386, "c": 4.569, "beta": 103.05}, "sites": [["Ti", "4e", 0, 0.1461, 0.25], ["Pd", "4e", 0, 0.5565, 0.25], ["Pd", "4e", 0, 0.7494, 0.25], ["Pd", "4e", 0, 0.9435, 0.25], ["Zn", "4e", 0, 0.354, 0.25]], "relaxed_in": "r²SCAN", "starting_structure": "a calculated one from the Alexandria database"}, "ground_state": {"method": "r²SCAN", "program": "dft", "energy_above_hull_meV_per_atom": 47, "magnetic_order": "none"}, "notes_on_the_results": {"notes": ["The free electrons' plasma energy is 3.26 eV (4.0 at 36° from c, 3.1 at 49° from a and 2.5 along b). The plasmon is given for light polarised in the direction in which the crystal conducts best. That polarisation's ε₁ first rises through zero at 1.85 eV, but with an ε₂ of 17 that is too damped to count as a plasmon. The lowest zero that is sharp, or has little loss, is the plasmon at 10.39 eV.", "For light polarised in the direction in which the crystal conducts best, the ε₂ of the transitions between bands is already over 1 at 0.3 eV, the lowest energy that is looked at, so no onset is given. A clear window, in which it stays under 1 just above the plasmon, is looked for only where the plasmon lies under 5 eV.", "At 633 nm, by axis, ε is −5.5 + 21i at 34° from c, 0.06 + 25i along b and 2.8 + 16i at 21° from a. Depending on the polarisation, the reflectance runs from 48 to 60%, a contrast of 12 points.", "The absorption of a small sphere of it in water has no strong, clear peak between 0.5 and 5 eV, but rises to 79 μm² per μm³ by 5 eV. The sphere's plasmon needs ε₁ near −3.5 and a small ε₂.", "From 0.51 eV to 2.51 eV, ε₁ is negative for one polarisation and positive for another, and that is the widest of several such stretches. But to count as hyperbolic it has to be larger in size than ε₂ in both, and no such range is 0.05 eV wide. Within that stretch it comes nearest at 1.00 eV, where ε is −17 + 30i at 28° from a and 16 + 28i along b."]}, "run_times": {"this_property": ["r²SCAN single point with independent-particle optics (10 atoms, 450 k-points, 166 bands, k·p interpolation between the k-points): 1.9 min on 16 vCPUs (Intel Xeon)."]}}